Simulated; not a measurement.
{"formula": "Na3Ca2EuBiSb2", "space_group": "Amm2", "property": "band gap", "method": {"name": "HSE06, without phonons or spin–orbit coupling", "program": "our DFT code", "known_error": "In our tests on three rock-salt chalcogenides of divalent europium, HSE06's gap was 1 to 1.5 eV narrower than the measured one, and we have no test on its other compounds."}, "notes": ["With divalent europium this gap depends on the code: VASP's is usually about 0.3 eV narrower than our DFT code's.", "Spin–orbit coupling, which is left out, may narrow or close this gap.", "In our tests on 266 insulators with bismuth, it took 0.45 eV off the gap in the median, and up to 1.7.", "HSE06 with spin–orbit coupling isn't set up here for magnets.", "The remaining notes are on the crystal's structure and ground state.", "r²SCAN can make the volume of a compound of divalent Eu 5% too small.", "r²SCAN puts europium's filled 4f states too high, so the real gap may be much wider than r²SCAN's.", "The ground state's two gaps alone don't show whether spin–orbit coupling has inverted the bands.", "r²SCAN+rVV10 can choose the wrong magnetic order, or give one to a crystal that really has none."], "caution": "The crystal's structure or ground state is in some doubt; see the notes after the results.", "structure": {"cell": {"a": 4.738, "b": 14.01, "c": 7.99}, "sites": [["Na", "2a", 0, 0, 0], ["Na", "4d", 0, 0.1226, 0.3678], ["Ca", "4e", 0.5, 0.21, 0.0371], ["Eu", "2b", 0.5, 0, 0.6695], ["Bi", "2b", 0.5, 0, 0.2424], ["Sb", "4d", 0, 0.1689, 0.7472]], "relaxed_in": "r²SCAN+rVV10", "starting_structure": "a calculated one from the Open Quantum Materials Database"}, "values": {"band_gap_eV": 1.09, "gap_type": "direct", "valence_top_at": "Γ", "conduction_bottom_at": "Γ", "least_direct_gap_eV": 1.09, "band_gap_with_spin_orbit_eV": null}, "ground_state": {"method": "r²SCAN+rVV10", "program": "our DFT code", "energy_above_hull_meV_per_atom": 4, "band_gap_eV": 0.31, "band_gap_with_spin_orbit_eV": 0.07, "magnetic_order": "ferromagnetic", "kind_of_order_is_decided_in_this_method": false}, "notes_on_the_results": {"notes": ["Both edges belong to the majority spin.", "The remaining notes are on the crystal's structure and ground state.", "The magnetic order is undecided, since the lowest states are too close to rank with confidence.", "The gap depends on the order: in r²SCAN+rVV10 and on the same k-points, another state, with opposed spins and no net moment, has a gap that is 0.11 eV wider."]}, "run_times": {"this_property": ["Our DFT code, HSE06 single point with band energies (9 atoms, 32 k-points, bands at 3 k-points, spin-polarised): 37 s on 16 vCPUs (Intel Xeon)."]}}